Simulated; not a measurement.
{"series": "Decomposition of Zr(L)4 in the gas", "what_changes": "the ligand L", "about": "These values are gathered from the members' own records, and the series may have further members that aren't given here. A pair of members is compared in the methods that have both. The methods disagree on it if two put it in opposite orders, each by more than any stated margin, and it's otherwise too close to tell if one is within that margin. Signs are counted likewise. A percentage is null where the mean size is within the margin. Agreement between methods doesn't show that they're right.", "quantities": [{"quantity": "log10 of the forward rate per second of the first step of decomposition, or of a ceiling on it, at 300 °C", "methods_and_checks": ["Single points in Gaussian bases in the DFT code, on PBE0-D3(BJ) structures, for the single steps that a search with the learned potential OrbMol-v2 found likeliest. Saddles have transition-state theory's rates, and bonds that break without one a ceiling, from rejoining at every collision. The rates are for 10 Pa of the vapour in 100 Pa of N2, and are forward ones alone, so less is lost where the products rejoin. Surfaces, chains and routes of several steps aren't counted, and can be far faster. Against 5 measured rates of silanes' and aluminium alkyls' eliminations at high pressure, the rates were off by a mean factor of 18.1 in ωB97M-V, 19.8 in PBE0-D3(BJ) and 86.0 in r²SCAN-D4. As free-energy barriers, in ωB97M-V, 8 differences between them of over 0.2 eV (0.68 on average) were 29% off, and 100% had the right sign. So ωB97M-V missed our pass mark (tenfold, with differences under 50% off and 85% right in sign). No transition metal's rate was checked, nor the slowing at low pressure."], "members": [{"member": "Zr(N(CH3)2)4", "note": "In ωB97M-V at 300 °C the fastest is Zr(N(CH3)2)4 → Zr(CH3NCH2)(N(CH3)2)2 + HN(CH3)2, which has only a ceiling. It's for single molecules, with no oligomer counted.", "ωB97M-V": -2.2, "PBE0-D3(BJ)": -2.3, "r²SCAN-D4": -2.6, "ωB97M(2)": -2.5}, {"member": "ZrBr4", "note": "In ωB97M-V at 300 °C the fastest is ZrBr4 → ZrBr3 + Br, which has only a ceiling. Each channel is weighted by the share of the formula units that are in its reactant.", "ωB97M-V": -18.9, "PBE0-D3(BJ)": -20.0, "r²SCAN-D4": -20.7, "ωB97M(2)": -20.1, "CCSD(T)": -20.1}, {"member": "ZrCl4", "note": "In ωB97M-V at 300 °C the fastest is ZrCl4 → ZrCl3 + Cl, which has only a ceiling. Each channel is weighted by the share of the formula units that are in its reactant.", "ωB97M-V": -26.0, "PBE0-D3(BJ)": -26.1, "r²SCAN-D4": -26.8, "ωB97M(2)": -26.0, "CCSD(T)": -25.7}, {"member": "ZrF4", "note": "In ωB97M-V at 300 °C the fastest is ZrF4 → ZrF3 + F, which has only a ceiling. Each channel is weighted by the share of the formula units that are in its reactant. Its own record has doubts.", "ωB97M-V": -41.9, "PBE0-D3(BJ)": -40.7, "r²SCAN-D4": -41.8, "ωB97M(2)": -41.6, "CCSD(T)": -41.8}, {"member": "ZrI4", "note": "In ωB97M-V at 300 °C the fastest is ZrI4 → ZrI3 + I, which has only a ceiling. Each channel is weighted by the share of the formula units that are in its reactant.", "ωB97M-V": -11.6, "PBE0-D3(BJ)": -13.4, "r²SCAN-D4": -13.5, "ωB97M(2)": -13.7, "CCSD(T)": -13.6}], "agreement": {"margin": 0.5, "all methods": {"on_each_member's_sign": {"agree": 5, "disagree": 0}, "on_each_pair's_order": {"agree": 10, "disagree": 0}}, "PBE0-D3(BJ) against ωB97M-V": {"on_each_member's_sign": {"agree": 5, "disagree": 0}, "on_each_pair's_order": {"agree": 10, "disagree": 0}, "mean_difference": -0.38, "mean_absolute_difference_as_percent_of_the_mean_size": 4.3, "mean_absolute_difference_in_changes_between_members_as_percent_of_their_mean_size": 7.5}, "r²SCAN-D4 against ωB97M-V": {"on_each_member's_sign": {"agree": 5, "disagree": 0}, "on_each_pair's_order": {"agree": 10, "disagree": 0}, "mean_difference": -0.96, "mean_absolute_difference_as_percent_of_the_mean_size": 5.0, "mean_absolute_difference_in_changes_between_members_as_percent_of_their_mean_size": 5.8}, "ωB97M(2) against ωB97M-V": {"on_each_member's_sign": {"agree": 5, "disagree": 0}, "on_each_pair's_order": {"agree": 10, "disagree": 0}, "mean_difference": -0.66, "mean_absolute_difference_as_percent_of_the_mean_size": 3.9, "mean_absolute_difference_in_changes_between_members_as_percent_of_their_mean_size": 6.4}, "CCSD(T) against ωB97M-V": {"on_each_member's_sign": {"agree": 4, "disagree": 0}, "on_each_pair's_order": {"agree": 6, "disagree": 0}, "mean_difference": -0.7, "mean_absolute_difference_as_percent_of_the_mean_size": 3.7, "mean_absolute_difference_in_changes_between_members_as_percent_of_their_mean_size": 8.4}}}]}